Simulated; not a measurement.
{"formula": "Ba2Pd(PO4)2", "space_group": "C2/m", "property": "phonon spectrum", "method": {"name": "harmonic phonons by finite displacements in r²SCAN", "program": "The DFT code for the forces and phonopy 4.13 for the interpolation, with our own scripts for the force constants and sums", "known_error": "In our tests of r²SCAN on insulators without moments, the highest optical frequency at Γ, without any longitudinal shift, was typically 1.3% from the measured one (91 crystals) and the entropy at 298 K 1.2% (62), with nine in ten within about 6 and 4%, but one soft polar mode was 30% too low."}, "notes": ["The force constants are from frozen waves at 6 distinct wavevectors, on a superlattice that is at least 10 Å across.", "The LO–TO splitting is from Born charges and ε∞ found by perturbation theory with r²SCAN.", "The optical frequencies at Γ are without the shift of the longitudinal modes.", "The sums over the modes are given whether or not the crystal survives to each temperature, and leave out anharmonicity and thermal expansion.", "An instability between the calculated wavevectors could be missed, as could a weak one to a uniform strain.", "The Debye temperature is that of a Debye spectrum with the same mean frequency, and can lie far from the usual one, which rests on the sound waves.", "The dispersion's lines are in the reciprocal axes of the conventional cell, and run from Γ up to the wave that doubles the primitive cell. A point with * is interpolated, which is least sure for the lowest branches, and can make a real mode imaginary. At ζ = 0 the longitudinal modes have their shift for that direction.", "Wavevectors q are in the reciprocal axes of the conventional cell.", "The remaining notes are on the crystal's structure and ground state.", "In our tests on compounds of Rh, Ir, Pd, Pt or Au with oxygen or a halogen, the gap in r²SCAN was typically 30 to 50% narrower than HSE06's, which may itself be too wide."], "structure": {"cell": {"a": 12.248, "b": 5.196, "c": 6.909, "beta": 104.83}, "sites": [["Ba", "4i", 0.3283, 0, 0.2867], ["Pd", "2a", 0, 0, 0], ["P", "4i", 0.3644, 0, 0.7949], ["O", "4i", 0.2446, 0, 0.6554], ["O", "4i", 0.453, 0, 0.6777], ["O", "8j", 0.1274, 0.2598, 0.0648]], "relaxed_in": "r²SCAN", "starting_structure": "a calculated one, made by putting other elements into a structure from the Materials Project or the Crystallography Open Database and relaxing it with the learned potential PET-OMat"}, "values": {"has_imaginary_modes": false, "highest_frequency_cm-1": 1161, "optical_frequencies_at_gamma_cm-1": [74, 86, 104, 113, 114, 118, 126, 140, 163, 170, 178, 203, 204, 213, 272, 277, 314, 334, 402, 434, 460, 474, 533, 552, 557, 564, 621, 635, 904, 928, 929, 938, 1010, 1046, 1109, 1128], "highest_longitudinal_frequency_at_gamma_cm-1": 1159, "frequencies_at_zone_boundary_cm-1": {"q = (1, 0, 1/2)": [38, 77, 77, 88, 97, 101, 109, 127, 139, 140, 145, 147, 168, 185, 203, 212, 217, 267, 276, 315, 336, 399, 411, 453, 480, 534, 549, 566, 568, 618, 655, 905, 926, 926, 939, 1005, 1062, 1119, 1161], "q = (0, 0, 1/2)": [39, 48, 58, 70, 96, 109, 109, 110, 126, 133, 143, 166, 169, 193, 209, 212, 221, 266, 269, 320, 340, 412, 415, 459, 474, 547, 549, 562, 566, 628, 638, 904, 929, 934, 938, 1048, 1054, 1122, 1130], "q = (1/2, 1/2, 0)": [53, 70, 72, 84, 95, 107, 108, 120, 146, 153, 163, 175, 177, 188, 215, 218, 249, 254, 280, 297, 312, 407, 408, 482, 500, 524, 554, 568, 577, 611, 625, 917, 926, 928, 1010, 1014, 1029, 1115, 1130], "q = (1, 0, 0)": [60, 61, 64, 67, 94, 101, 106, 119, 120, 134, 139, 151, 173, 186, 204, 212, 222, 264, 275, 322, 339, 412, 417, 453, 481, 546, 549, 556, 570, 616, 648, 905, 926, 931, 939, 1021, 1053, 1128, 1150], "q = (1/2, 1/2, 1/2)": [65, 85, 86, 92, 97, 118, 118, 120, 139, 154, 157, 176, 181, 181, 214, 220, 250, 258, 280, 300, 311, 394, 397, 481, 501, 524, 556, 564, 576, 619, 629, 919, 924, 928, 1013, 1015, 1026, 1108, 1140]}, "dispersion_cm-1": {"(ζ, 0, 0)": {"ζ = 0": [0, 0, 0, 74, 86, 104, 113, 116, 123, 126, 140, 163, 170, 192, 203, 204, 234, 272, 277, 314, 342, 402, 435, 460, 474, 546, 552, 557, 564, 621, 643, 904, 929, 932, 938, 1029, 1046, 1128, 1144], "ζ = 1/2*": [34, 38, 70, 75, 83, 97, 106, 116, 122, 133, 139, 155, 172, 191, 203, 209, 227, 268, 274, 320, 341, 404, 428, 456, 478, 547, 548, 557, 568, 618, 646, 905, 928, 932, 938, 1024, 1052, 1128, 1147], "ζ = 1": [60, 61, 64, 67, 94, 101, 106, 119, 120, 134, 139, 151, 173, 186, 204, 212, 222, 264, 275, 322, 339, 412, 417, 453, 481, 546, 549, 556, 570, 616, 648, 905, 926, 931, 939, 1021, 1053, 1128, 1150]}, "(0, ζ, 0)": {"ζ = 0": [0, 0, 0, 74, 86, 104, 114, 118, 126, 126, 140, 163, 175, 178, 204, 204, 213, 272, 277, 334, 347, 402, 434, 460, 488, 533, 552, 557, 574, 621, 635, 928, 929, 938, 1010, 1017, 1046, 1109, 1128], "ζ = 1/2*": [47, 62, 83, 86, 95, 103, 106, 120, 145, 154, 165, 174, 177, 189, 212, 220, 250, 253, 281, 298, 311, 407, 409, 482, 500, 524, 554, 567, 578, 611, 625, 918, 926, 927, 1011, 1012, 1033, 1114, 1130], "ζ = 1": [60, 61, 64, 67, 94, 101, 106, 119, 120, 134, 139, 151, 173, 186, 204, 212, 222, 264, 275, 322, 339, 412, 417, 453, 481, 546, 549, 556, 570, 616, 648, 905, 926, 931, 939, 1021, 1053, 1128, 1150]}, "(0, 0, ζ)": {"ζ = 0": [0, 0, 0, 74, 86, 104, 113, 114, 126, 137, 140, 163, 170, 183, 203, 204, 246, 272, 277, 314, 337, 402, 435, 460, 474, 552, 552, 557, 564, 621, 640, 904, 929, 934, 938, 1046, 1053, 1124, 1128], "ζ = 1/4*": [24, 28, 57, 68, 82, 105, 111, 120, 129, 131, 139, 165, 169, 187, 204, 208, 237, 270, 271, 317, 339, 404, 428, 459, 474, 549, 550, 561, 565, 625, 639, 904, 929, 934, 938, 1047, 1054, 1123, 1130], "ζ = 1/2": [39, 48, 58, 70, 96, 109, 109, 110, 126, 133, 143, 166, 169, 193, 209, 212, 221, 266, 269, 320, 340, 412, 415, 459, 474, 547, 549, 562, 566, 628, 638, 904, 929, 934, 938, 1048, 1054, 1122, 1130]}}, "density_of_states": {"bin_width_cm-1": 100, "percent_of_modes": [13, 22, 13, 6, 9, 10, 5, 0, 0, 10, 6, 5]}, "mean_frequency_cm-1": 431, "mean_frequency_by_element_cm-1": {"Ba": 102, "Pd": 192, "P": 632, "O": 493}, "debye_temperature_of_the_mean_frequency_K": 827, "widest_gap_cm-1": 249, "branch_groups": [{"branches": 19, "range_cm-1": [0, 284], "kinetic_energy_percent": {"O": 47, "Ba": 31, "Pd": 12}}, {"branches": 2, "range_cm-1": [297, 347], "kinetic_energy_percent": {"O": 63, "Pd": 26, "P": 11}}, {"branches": 2, "range_cm-1": [393, 436], "kinetic_energy_percent": {"O": 97}}, {"branches": 2, "range_cm-1": [453, 501], "kinetic_energy_percent": {"O": 95}}, {"branches": 4, "range_cm-1": [524, 579], "kinetic_energy_percent": {"O": 74, "P": 25}}, {"branches": 2, "range_cm-1": [611, 655], "kinetic_energy_percent": {"O": 78, "P": 19}}, {"branches": 6, "range_cm-1": [904, 1071], "kinetic_energy_percent": {"O": 73, "P": 27}}, {"branches": 2, "range_cm-1": [1108, 1161], "kinetic_energy_percent": {"O": 57, "P": 43}}], "zero_point_energy_meV_per_atom": 80.1, "vibrational_free_energy_meV_per_atom": {"50 K": 80, "100 K": 78, "200 K": 67, "298 K": 49, "600 K": -40, "1000 K": -210}, "vibrational_entropy_J_per_K_mol_atoms": {"50 K": 2.1, "100 K": 6.5, "200 K": 14.5, "298 K": 20.8, "600 K": 34.7, "1000 K": 46.4}, "isochoric_heat_capacity_J_per_K_mol_atoms": {"50 K": 4.1, "100 K": 8.8, "200 K": 14.2, "298 K": 17.4, "600 K": 22.0, "1000 K": 23.8}, "isochoric_specific_heat_at_298_K_J_per_g_K": 0.397, "mean_on_site_force_constant_N_per_m": {"Ba": 101, "Pd": 337, "P": 985, "O": 324}, "rms_displacement_along_one_axis_at_298_K_Å": {"Ba": 0.092, "Pd": 0.08, "P": 0.081, "O": 0.105}, "rms_displacement_along_one_axis_at_0_K_Å": {"Ba": 0.037, "Pd": 0.035, "P": 0.042, "O": 0.06}, "rms_displacement_by_axis_at_298_K_Å": {"Ba": {"a": 0.088, "b": 0.096, "c": 0.092}, "Pd": {"a": 0.083, "b": 0.068, "c": 0.092}, "P": {"a": 0.078, "b": 0.082, "c": 0.086}, "O": {"a": 0.097, "b": 0.109, "c": 0.111}}}, "ground_state": {"method": "r²SCAN", "program": "dft", "energy_above_hull_meV_per_atom": 6, "magnetic_order": "none"}, "notes_on_the_results": {"notes": ["The zone's boundary is listed only where a wave doubles the cell. The softest mode there has 43% of its kinetic energy on Ba, 25% on O, 18% on Pd and 13% on P, and moves the atoms mostly along b."]}, "run_times": {"this_property": ["r²SCAN single point (13 atoms, 120 k-points): 21 s on 4 vCPUs (AMD EPYC).", "r²SCAN single point, 107 runs: from 9 s (13 atoms, 120 k-points) to 22 s (26 atoms, 60 k-points) on 16 vCPUs (AMD EPYC), summing to 28 min.", "r²SCAN DFPT permittivity and Born charges with their ground state (13 atoms, 72 k-points, further k-points of its own for the field's response): 56 s on 4 vCPUs (Intel Xeon 6975P-C).", "phonopy, phonon spectrum and thermal properties from given force constants (13 atoms): 5 s on 4 vCPUs (AMD EPYC).", "phonopy, phonon density of states from given force constants (13 atoms): 2 s on 4 vCPUs (AMD EPYC).", "phonopy, phonon dispersion from given force constants (13 atoms): 1 s on 4 vCPUs (AMD EPYC).", "Together these used 7.7 vCPU-hours."]}}